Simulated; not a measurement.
{"formula": "CsRbSnTeSe2", "space_group": "C2/m", "property": "electric field gradients and quadrupole couplings", "method": {"name": "r²SCAN+rVV10", "program": "dft", "known_error": "In our tests on 74 crystals, 83 quadrupole couplings of various elements lay typically 10% from the measured ones, and within 25% four times in five, though small ones can be far off."}, "notes": ["The gradients are for atoms at rest. Vzz is the tensor's principal value of largest size. A coupling is the size of eQVzz/h, for the isotope's tabulated quadrupole moment Q (Stone, IAEA, INDC(NDS)-0833, 2021). A site's number counts its element's sites in the structure's order.", "Spin–orbit coupling is left out, which can move the gradients at and beside Sn and Te. In our tests it moved some heavy elements' by next to nothing, and Bi's in Bi₂Se₃ by over half.", "The remaining notes are on the crystal's structure and ground state.", "The gap in r²SCAN+rVV10 is typically 20 to 30% too narrow, by our tests."], "caution": "Some of these results are doubtful; see the notes after them.", "structure": {"cell": {"a": 15.136, "b": 7.53, "c": 10.717, "beta": 127.06}, "sites": [["Cs", "4i", 0.1825, 0, 0.8079], ["Rb", "4i", 0.4058, 0, 0.645], ["Sn", "4i", 0.1237, 0, 0.1927], ["Te", "4i", 0.3223, 0, 0.2502], ["Se", "4g", 0, 0.2566, 0], ["Se", "4i", 0.1191, 0, 0.4191]], "relaxed_in": "r²SCAN+rVV10", "starting_structure": "a calculated one from the Open Quantum Materials Database"}, "values": {"sites": {"Cs": {"Vzz_1e21_V_per_m2": 6.03, "asymmetry": 0.45, "isotope": "133Cs", "quadrupole_coupling_size_MHz": 0.5, "highest_NQR_line_MHz": 0.105}, "Rb": {"Vzz_1e21_V_per_m2": -1.62, "asymmetry": 0.82, "Vzz_axis": "at 36° to its shortest bond (to Se)", "isotope": "87Rb", "quadrupole_coupling_size_MHz": 5.24, "highest_NQR_line_MHz": 2.9}, "Sn": {"Vzz_1e21_V_per_m2": -12.2, "asymmetry": 0.79}, "Te": {"Vzz_1e21_V_per_m2": 61.2, "asymmetry": 0.06}, "Se1": {"Vzz_1e21_V_per_m2": -30.5, "asymmetry": 0.33}, "Se2": {"Vzz_1e21_V_per_m2": 37.8, "asymmetry": 0.13}}}, "ground_state": {"method": "r²SCAN+rVV10", "program": "dft", "energy_above_hull_meV_per_atom": 19, "magnetic_order": "none"}, "notes_on_the_results": {"notes": ["Where the asymmetry is near 1, Vzz's sign and axis say little."]}, "run_times": {"this_property": ["r²SCAN+rVV10 single point with electric field gradients (12 atoms, 96 k-points): 12 s on 16 vCPUs (AMD EPYC)."]}}